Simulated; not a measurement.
{"formula": "Sr3Ir7Zn2", "space_group": "R-3m", "property": "relaxed structure and formation energy", "method": {"name": "r²SCAN", "program": "dft", "known_error": "On alloys and other crystals with few anions or none in our tests, it missed measured formation enthalpies by 0.05 eV per atom and volumes by 1.5% on average. Its competing phases and elements may have used any of our builds. Put on one zero, their energies agreed within 0.13 meV per atom in nine of ten, but about one magnetic run in fifty ended in another state."}, "notes": ["A learned potential took the relaxation's first steps, and DFT finished it. No distortion of lower symmetry was looked for, except any that an order of spins or orbitals brings, so the crystal may be unstable against one.", "The values with spin–orbit coupling rest on a further run, with no atom moved and the spins started along c. All the others leave it out.", "The hull is built from a list of measured and predicted phases of these elements, in the same method. Most of those were relaxed by a learned potential and then loosely by DFT, which in a few left the potential's cell as it was.", "In our tests the cohesive energies of 22 transition metals missed by 0.4 eV per atom on average, and a compound carries its elements' errors in proportion.", "The states at the Fermi level are averaged over about 0.1 eV.", "A label such as Sr1 counts that element's sites, in the structure's order.", "The formation energy is relative to fcc Sr (ferromagnetic in r²SCAN, unlike the real metal; the moments lower that metal by about 8 meV per Sr atom), fcc Ir and hcp Zn.", "Our list of phases has no other structure of this formula, so none was compared."], "caution": "Some of these results are doubtful; see the notes after them.", "structure": {"cell": {"a": 5.453, "c": 25.41}, "sites": [["Sr", "3a", 0, 0, 0], ["Sr", "6c", 0, 0, 0.1406], ["Ir", "3b", 0, 0, 0.5], ["Ir", "18h", 0.1635, 0.8365, 0.2515], ["Zn", "6c", 0, 0, 0.3352]], "relaxed_in": "r²SCAN", "before_relaxation": {"source": "a guess, made by putting other elements into another crystal's structure, and relaxing or resizing it with learned potentials", "space_group": "R-3m", "cell": {"a": 5.462, "c": 25.29}, "sites": [["Sr", "3a", 0, 0, 0], ["Sr", "6c", 0, 0, 0.1409], ["Ir", "3b", 0, 0, 0.5], ["Ir", "18h", 0.1633, 0.8367, 0.2517], ["Zn", "6c", 0, 0, 0.3355]]}}, "values": {"formation_energy_eV_per_atom": -0.36, "energy_above_hull_meV_per_atom": 0, "cohesive_energy_eV_per_atom": 5.21, "band_gap_eV": 0.0, "states_at_fermi_level_per_eV_per_atom": 0.65, "unenhanced_sommerfeld_coefficient_mJ_per_K2_per_mol_of_atoms": 1.52, "density_g_per_cm3": 13.24, "volume_Å3_per_atom": 18.18, "magnetic_order": "ferromagnetic", "kind_of_order_is_decided_in_this_method": false, "net_moment_μB_per_formula_unit": 0.94, "formation_energy_with_spin_orbit_eV_per_atom": -0.362, "band_gap_with_spin_orbit_eV": 0.0, "dimensions_of_bonding": 3, "is_polar": false, "nearest_neighbours_Å": {"Ir–Zn": 2.59, "Ir–Ir": 2.67, "Sr–Ir": 3.11, "Sr–Zn": 3.15}, "neighbours": {"Sr1": "6 Zn at 3.15 Å, 12 Ir at 3.43 Å and 2 Sr at 3.57 Å", "Sr2": "12 Ir (6 at 3.11, 3 at 3.21 and 3 at 3.22 Å) and 4 Sr (3 at 3.42 and 1 at 3.57 Å)", "Ir1": "6 Ir at 2.69 Å and 6 Sr at 3.22 Å [icosahedron]", "Ir2": "2 Zn at 2.59 and 2.63 Å, 5 Ir (2 at 2.67, 1 at 2.69 and 2 at 2.78 Å) and 5 Sr (2 at 3.11, 1 at 3.21 and 2 at 3.43 Å) [icosahedron]", "Zn": "6 Ir (3 at 2.59 and 3 at 2.63 Å), 3 Sr at 3.15 Å and 3 Zn at 3.15 Å"}, "lowest_mixture_of_other_formulas": [{"formula": "SrIr2", "space_group": "P4_132", "share_of_atoms": 0.75, "formation_energy_eV_per_atom": -0.379, "structure_is_from": "our own calculations"}, {"formula": "Ir4Zn9", "space_group": "I4/mmm", "share_of_atoms": 0.217, "formation_energy_eV_per_atom": -0.305, "structure_is_from": "our own calculations"}, {"formula": "IrZn", "space_group": "C2/m", "share_of_atoms": 0.033, "formation_energy_eV_per_atom": -0.24, "structure_is_from": "OQMD"}], "energy_above_that_mixture_meV_per_atom": -2}, "notes_on_the_results": {"notes": ["The relaxed crystal is itself among the listed phases, one built by analogy with a form of Sr₃Rh₇Zn₂.", "The magnetic order is undecided, since the lowest states are too close to rank with confidence. DFT often gives a metal weak moments that the real one lacks, so this one's may not be real.", "Its states at the Fermi level have no value with spin–orbit coupling, since the ground state and the further runs with it and without it don't all have the same net moment, which may or may not be the coupling's doing.", "The moments vanish in a run with spin–orbit coupling, so the magnetic order that is given may exist only without it."]}, "run_times": {"relaxation_and_ground_state": ["The learned potential PET-MAD, first guess at the structure, which DFT may not use (12 atoms): 12 s on 4 vCPUs (AMD EPYC).", "r²SCAN single point, 8 runs (12 atoms): from 10 s (196 k-points, light settings) to 37 s (196 k-points, spin-polarised, light settings) on 4 vCPUs (AMD EPYC), summing to 2.6 min.", "r²SCAN single point, 10 runs (spin-polarised): from 13 s to 34 s (both of those: 12 atoms, 196 k-points, light settings) on 16 vCPUs (AMD EPYC), summing to 3.4 min.", "r²SCAN relaxation, 3 runs (12 atoms): from 12 s (196 k-points, 5 steps) to 32 s (500 k-points, spin-polarised, 4 steps) on 16 vCPUs (AMD EPYC), summing to 57 s.", "r²SCAN single point with band energies (12 atoms, 500 k-points, bands at 150 k-points, spin-polarised): 27 s on 16 vCPUs (AMD EPYC).", "r²SCAN single point with density of states (12 atoms, 108 k-points, 864-point k-mesh for the density of states, spin-polarised): 16 s on 16 vCPUs (AMD EPYC).", "r²SCAN+SOC single point with density of states, 2 runs (12 atoms, 108 k-points, 864-point k-mesh for the density of states): 50 to 52 s each on 16 vCPUs (AMD EPYC).", "r²SCAN+SOC single point with density of states (12 atoms, 108 k-points, 864-point k-mesh for the density of states): 6.1 min on 16 vCPUs (AMD EPYC).", "Together these used 3.6 vCPU-hours."]}}